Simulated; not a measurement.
{"formula": "RbPdNpSe3", "space_group": "P2_1/m", "property": "altermagnetism and spin splitting", "method": {"name": "r²SCAN+rVV10", "program": "dft", "known_error": "Its classing of a given order agreed with a second analysis for all 137 antiferromagnets in our tests, so it is as sure as the calculated order and structure."}, "notes": ["These values belong to the calculated collinear order, which may well not be the real one, and another order would have others.", "The values leave out spin–orbit coupling.", "The remaining notes are on the crystal's structure and ground state.", "A partly filled 5f shell has several states in r²SCAN, and a calculation can end in one that is up to 0.1 eV per atom above the lowest, with another gap and another ranking of the magnetic orders.", "The moments on neptunium are the spins alone, without the orbital moment, which opposes the spin and is usually as large or larger. The real moments on neptunium, and their order, may be quite different, or they may vanish.", "r²SCAN puts the filled 5f levels of neptunium too high and the empty ones too low, which can close a gap.", "r²SCAN+rVV10 can give a metal moments that are too large, or that the real one lacks, and can choose the wrong order."], "structure": {"cell": {"a": 8.996, "b": 4.225, "c": 9.677, "beta": 108.96}, "sites": [["Rb", "2e", 0.2078, 0.25, 0.248], ["Pd", "2e", 0.089, 0.25, 0.5812], ["Np", "2e", 0.6872, 0.25, 0.1548], ["Se", "2e", 0.1156, 0.25, 0.867], ["Se", "2e", 0.5334, 0.25, 0.8439], ["Se", "2e", 0.7897, 0.25, 0.4611]], "relaxed_in": "r²SCAN+rVV10", "starting_structure": "a calculated one from the Alexandria database"}, "values": {"is_altermagnet": false, "largest_spin_moment_within_a_sphere_μB": 3.13}, "ground_state": {"method": "r²SCAN+rVV10", "program": "dft", "energy_above_hull_meV_per_atom": 48, "magnetic_order": "antiferromagnetic"}, "notes_on_the_results": {"notes": ["In the calculated order, spins are parallel out to 7.34 Å, and opposed in all of the Np–Np pairs at 7.49 Å and in all at 7.51 Å. The real crystal's pattern can be another.", "It isn't an altermagnet, since a translation takes one spin's atoms to the other's, which makes the two spins' bands the same at every k-point. None of the orders that were searched is one.", "The remaining notes are on the crystal's structure and ground state.", "Spin–orbit coupling takes the ground state's density of states at the Fermi level from 0.23 to 0.13 per eV per atom."]}}